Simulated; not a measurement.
{"step": "Ir(EtCp)(cod)* → Ir(cyclo[CCH2CH2CHCHCH2CH2CH])(EtCp)* + H*", "covered_by": "CO*, 14 in the cell, or 7.7 a nm²", "abbreviations": {"EtCp": "ethylcyclopentadienyl, C7H9", "cod": "1,5-cyclooctadiene, C8H12"}, "face": "Ir(211)", "about": "Part of a network of reactions for the thermal atomic layer deposition of Ir on itself. The slab was cut from the crystal at rev-vdW-DF2's lattice (a = 3.859 Å), and is 8.5 Å thick, with its lowest 50% of atoms held. It has (111) terraces three atoms wide, between (100) steps. In rev-vdW-DF2's tests of this slab with Cl, CO and an adatom, a finer k-mesh than the energies' moved an energy of adsorption by up to 0.008 eV (0.4%), a wider cell (where the site was the same) by 0.009 eV (0.5%), and more held layers by 0.02 eV (1.2%), where the percentages are of those energies' mean size.", "method": "Plane-wave PAW DFT in our DFT code. rev-vdW-DF2 made the structures and vibrations, from starts that learned potentials proposed, and r²SCAN+rVV10, optB88-vdW and RPBE are single points on those structures. optB88-vdW is close kin to rev-vdW-DF2, so their agreement shows little. RPBE has no dispersion, so it binds large fragments too weakly, to the slab and to each other. A star marks what is adsorbed. Energies are electronic, with no zero-point energy unless they say so. PET-MAD ran with D3 dispersion. The slab is Ir120, with its lowest 60 atoms held, in a cell of 1.82 nm² by 27.5 Å, with a dipole correction. Its k-mesh is 2×2 shifted for structures and 2×2 shifted for energies, which are extrapolated from a Gaussian smearing of 0.2 eV. Each energy had a search for lower electronic states. rev-vdW-DF2's also tested for a magnet, and the other methods have spin only where it found one. In a bond or a structure the slab's atoms are marked (s) and the layer's (l), and z is from the slab's highest atom under the layer alone. Atoms count as bonded within 1.22 times the sum of their covalent radii plus 0.1 Å, and hollows of different stacking aren't told apart. Wavenumbers are with the slab held still, so by the reduced mass the stretch of a bond to one of its atoms is too low, by up to about half where that atom is much the lighter. The layer is held still too, so the stretch of a heavy atom's bond to one of its light atoms can be several times too low. The layer's copies are spectators, and whatever the equation names is added to them. Every structure has that same count, which stay whole on the slab but are arranged anew, and its energy is taken against the layer alone, as its own search arranged it, which needn't be the lowest way. What is added can squeeze the spectators into the rest of a small cell, which can cost more than on a wide face at this coverage. Only a metal atom that is added, bare or in a complex, may bond to spectators, and not if one of its ligands is their like. Any other bond to one counts as another species, and so as another step. Whether such a layer would form, or last at a process's temperature, isn't tested here. Each reactant and product is at its lowest found, in a cell of its own with the whole layer. But Ir(EtCp)(cod)* was sought by landing the free molecule, so a lower form may lie behind a barrier. A path may pass through such a form, and the values still count from the given one.", "the_layer_alone_in_rev-vdW-DF2": {"copies_by_their_bonds": {"C to 1 Ir": 14}}, "search": "The learned potential PET-MAD began 18 scans and 40 guesses with the bonds half made, tried tops in 64 further arrangements of the spectators, and refined the lowest. A further search put DFT's top on the clean face among the spectators. DFT tried only the lowest few paths, and a lower one may exist. Moves between sites, of the spectators too, are taken to be faster than the step.", "known_errors": ["Against 15 barriers of small molecules on Ru, Rh, Ir and NiAl, derived from measurements (three are those of functionals that match molecular beams, one of them RPBE), the mean absolute error was 0.41 eV (46% of the mean size) in rev-vdW-DF2, 0.50 (55%) in r²SCAN+rVV10, 0.35 (39%) in optB88-vdW and 0.16 (18%) in RPBE. On average rev-vdW-DF2 put the 7 from the gas 0.56 eV (77%) too low, the 5 splittings on the surface 0.29 eV (31%) too low and the 3 recombinations 0.28 eV (22%) too high. In rev-vdW-DF2, 29 differences between them of over 0.2 eV (0.87 on average) were 58% off, and 86% had the right sign. So rev-vdW-DF2 missed our pass mark (0.2 eV and 25%, with differences under 50% off and 85% right in sign). RPBE met it. Trends between faces are barely tested. No measured case had a halogen, a precursor or a large ligand, or was on Mo or a silicide.", "In all 26 whole reactions that were checked against tabulated enthalpies (of metal halides, carbonyls and RuO₄), all four methods put the way from the gaseous precursor to the film too far uphill, by a mean 1.6 to 1.9 eV a molecule (47% to 57% of the mean size). Their spread doesn't show this error, and how it's shared among the steps is unknown.", "That check is of clean faces. Among spectators only two values were checked, water's binding among O on Ru and CO's barrier to burning among O on Rh (with 0.44 of a layer, against the measured 0.5), and the mean absolute error was 0.18 eV (20% of the mean size) in rev-vdW-DF2, 0.33 (37%) in r²SCAN+rVV10, 0.18 (21%) in optB88-vdW and 0.27 (30%) in RPBE. These are too few for a pass.", "A lower arrangement may exist. A fragment that is no step's reactant has seldom had such a start.", "Of 161 random states and tops on covered faces, a search twice as long from another seed found one lower by over 0.1 eV for 29 (18%), by 1.12 eV at most, and only a higher one for 25. It found one for 1 of the 2 that had none.", "In 14 random cases with no spin in the narrower cells, VASP's r²SCAN+rVV10 gave the saddles' heights over their two ends within 0.008 eV of this program's on average (1.0% of their mean size), and 0.04 eV at worst."], "outcome": "The top is a saddle that was converged on DFT's forces, with a negative curvature along its mode. DFT relaxations from its two sides gave the structures before and after it. Those could stop at 0.05 eV/Å, so either may be a shelf and no true minimum.", "top_above_the_reactants_eV": {"covered": {"rev-vdW-DF2": 1.82, "r²SCAN+rVV10": 1.67, "optB88-vdW": 1.81, "RPBE": 2.9, "range": "1.23 eV, 60% of their mean size (0.15 eV without RPBE)"}, "clean": {"rev-vdW-DF2": 0.26, "r²SCAN+rVV10": 0.27, "optB88-vdW": 0.3, "RPBE": -0.08}}, "top_above_the_free_molecule_eV": {"covered": {"rev-vdW-DF2": -0.05, "r²SCAN+rVV10": -0.64, "optB88-vdW": -0.26, "RPBE": 3.69, "range": "4.33 eV, 373% of their mean size (0.59 eV without RPBE)", "signs": "differ, but only by RPBE's"}, "clean": {"rev-vdW-DF2": -4.09, "r²SCAN+rVV10": -4.87, "optB88-vdW": -3.86, "RPBE": -0.7}}, "rise_of_the_top_from_the_clean_face_eV": {"rev-vdW-DF2": 4.04, "r²SCAN+rVV10": 4.23, "optB88-vdW": 3.59, "RPBE": 4.38, "range": "0.79 eV, 19% of their mean size (0.64 eV without RPBE)", "signs": "agree"}, "rates": {"about": "By transition-state theory, at kT/h over the highest in free energy of the top and the two sides, with no tunnelling, diffusion or count of equivalent paths. Where two fragments meet, a constant is per site, and is to be multiplied by both coverages. The adsorbate's atoms vibrate harmonically on a rigid slab, with imaginary modes and those under 50 cm⁻¹ raised to that, which understates the entropy of what is loosely bound. They leave out the layer's own vibrations and the entropy of its arrangements. The products apart have no energy here, so no rise to them is counted.", "°C": [200, 300, 400], "forward": {"rev-vdW-DF2_zero_point_change_to_the_top_eV": -0.15, "rev-vdW-DF2_prefactor_over_the_top_at_300_°C_per_s": "1.9e+12", "log10_rate_constant_per_s": {"rev-vdW-DF2": [-5.6, -2.4, -0.2], "r²SCAN+rVV10": [-4.0, -1.1, 0.9], "optB88-vdW": [-5.5, -2.3, -0.1], "RPBE": [-17.1, -11.9, -8.3], "range": [13.1, 10.8, 9.2], "range_without_RPBE": [1.6, 1.3, 1.1]}}, "from_the_gas": {"about": "Of an ideal gas that is trapped at every collision, and then either leaves or takes this step, on 15 sites a nm². It assumes a free way to where the path begins, which may be a ready hole in the layer, so the real chance may be orders of magnitude lower.", "collisions_per_site_and_s_at_10_Pa": [4100.0, 3700.0, 3400.0], "log10_chance_per_collision_if_the_way_in_is_free": {"rev-vdW-DF2": [-5.2, -5.3, -5.4], "r²SCAN+rVV10": [0.0, -0.4, -1.0], "optB88-vdW": [-3.0, -3.5, -3.8], "RPBE": [-45.0, -38.2, -33.4], "range": [45.0, 37.8, 32.4], "range_without_RPBE": [5.2, 4.9, 4.4]}}}, "in_rev-vdW-DF2": {"apart": {"Ir(EtCp)(cod)*": "C to 1 Ir (×3)"}, "along_the_path": {"before": {"eV_against_the_top_on_the_structures_mesh": -0.35, "parting_C20–H21_Å": 1.16, "bonded": "C to 1 Ir (×2); H to 1 Ir"}, "top": {"eV_against_the_top_on_the_structures_mesh": 0.0, "parting_C20–H21_Å": 1.65, "bonded": "C to 1 Ir (×2); H to 1 Ir"}, "after": {"eV_against_the_top_on_the_structures_mesh": -0.52, "parting_C20–H21_Å": 2.44, "bonded": "C to 1 Ir (×2); H to 2 Ir"}}, "at_the_top": {"bonds_to_the_slab_Å": {"C18–Ir(s)": [2.13], "C20–Ir(s)": [2.21], "H21–Ir(s)": [1.62]}, "own_bonds_Å": {"C2–C6": 1.53, "Ir1–C9": 2.24, "C6–C9": 1.49, "Ir1–C10": 2.21, "C9–C10": 1.44, "Ir1–C12": 2.28, "C10–C12": 1.45, "Ir1–C14": 2.26, "C12–C14": 1.41, "Ir1–C16": 2.19, "C9–C16": 1.44, "C14–C16": 1.44, "Ir1–C18": 2.32, "Ir1–H19": 1.9, "C18–H19": 1.19, "Ir1–C20": 2.13, "C18–C20": 1.47, "C20–C22": 1.51, "C22–C25": 1.54, "Ir1–C28": 2.17, "C25–C28": 1.51, "Ir1–C30": 2.17, "C28–C30": 1.42, "C30–C32": 1.51, "C18–C35": 1.53, "C32–C35": 1.53}, "bader_charge_e": 0.63, "bader_charges_e": {"Ir1": 0.59, "C2": 0.03, "C6": 0.07, "C9": -0.04, "C10": -0.1, "C12": -0.06, "C14": -0.08, "C16": -0.11, "C18": -0.19, "C20": -0.21, "C22": 0.06, "C25": 0.05, "C28": -0.08, "C30": -0.08, "C32": 0.04, "C35": 0.05}, "work_function_eV": {"the_layer_alone": 6.36, "with_it": 4.76}, "wavenumbers_cm-1": "687i 52 53 58 79 82 108 116 125 150 165 181 193 224 237 266 273 287 318 338 352 370 384 403 430 433 485 510 537 560 585 615 639 668 685 705 765 776 806 815 817 819 851 860 878 888 892 900 910 974 980 985 994 1003 1006 1032 1044 1054 1059 1075 1086 1137 1156 1183 1190 1198 1208 1217 1225 1246 1261 1277 1286 1297 1307 1327 1343 1352 1361 1374 1393 1415 1417 1422 1438 1440 1448 1455 1464 1469 2050 2190 2921 2922 2928 2940 2952 2956 2961 2976 3004 3005 3012 3023 3027 3042 3061 3134 3141 3152 3189", "to_the_nearest_spectators_Å": ["H13–O(l) 2.22", "H33–O(l) 2.34", "H24–C(l) 2.37"], "structure_Å": "Ir1 0.00 0.00 3.73; C2 0.09 -3.77 3.81; H3 0.15 -4.79 3.41; H4 0.97 -3.21 3.45; H5 0.17 -3.84 4.90; C6 -1.21 -3.09 3.37; H7 -2.07 -3.71 3.68; H8 -1.27 -3.03 2.27; C9 -1.41 -1.73 3.94; C10 -2.08 -0.62 3.32; H11 -2.53 -0.63 2.33; C12 -2.16 0.46 4.28; H13 -2.64 1.42 4.13; C14 -1.48 0.06 5.45; H15 -1.32 0.66 6.34; C16 -0.97 -1.27 5.23; H17 -0.40 -1.86 5.95; C18 1.01 1.08 1.95; H19 -0.02 1.40 2.45; C20 1.23 -0.38 2.04; H21 0.24 -1.56 1.47; C22 2.61 -0.94 2.34; H23 2.58 -2.03 2.20; H24 3.30 -0.55 1.58; C25 3.08 -0.61 3.77; H26 3.58 -1.49 4.19; H27 3.84 0.19 3.75; C28 1.95 -0.20 4.68; H29 1.82 -0.82 5.58; C30 1.50 1.15 4.78; H31 1.10 1.48 5.74; C32 2.09 2.27 3.95; H33 1.51 3.18 4.13; H34 3.12 2.48 4.31; C35 2.13 1.99 2.44; H36 2.06 2.95 1.90; H37 3.08 1.54 2.12; Ir(s) 0.38 1.49 -0.05; Ir(s) 0.80 -1.14 0.01; O(l) -3.24 1.98 2.07; O(l) -0.33 4.08 2.98; C(l) 5.43 -1.51 1.20"}}, "notes": ["Ir(EtCp)(cod)* is bound differently on the clean face (Ir to 5 Ir; C to 1 Ir (×5)), so the two faces' values are of unlike states.", "The two faces' tops are bound in unlike ways, so their difference includes a change of path.", "Where a top lies below the reactants or the products, the barrier is only the rise to the higher of those.", "In RPBE the reactant lies above the free molecule at this structure, so barriers and rates from that state mean little there."], "doubts": ["The barrier to getting through the layer from the gas has no estimate here, and may be what limits this step."], "notes_on_the_results": {"doubts": ["Ir(EtCp)(cod)* on the clean face has a ring that lies on the slab, and holds its Ir by only one carbon, so it's well on the way to splitting."]}, "run_times": ["a search for a fragment's layers with the learned potential PET-MAD (196 atoms): 5,091 s on 16 vCPUs (AMD EPYC).", "anneals by molecular dynamics, and relaxations with a learned potential, and not DFT (148 atoms): 40 s on one shared H100.", "relaxations with a learned potential, and not DFT (148 atoms): 1 s on one shared H100.", "rev-vdW-DF2 relaxation of a slab in our DFT code, 4 runs (148 atoms): 504 to 1,521 s each on 16 vCPUs (AMD EPYC, Intel Xeon).", "rev-vdW-DF2 single point on a slab in our DFT code, with a search for lower electronic states, 4 runs (148 to 185 atoms): 121 to 1,936 s each on 16 vCPUs (AMD EPYC, Intel Xeon).", "a search for a fragment's poses with the learned potential PET-MAD (157 atoms): 911 s on 16 vCPUs (AMD EPYC).", "a search for a step's saddles with the learned potential PET-MAD, 3 runs (157 to 185 atoms): 935 to 5,446 s each on 16 vCPUs (AMD EPYC, Intel Xeon).", "a search for a fragment's poses among spectators with the learned potential PET-MAD (185 atoms): 801 s on 16 vCPUs (AMD EPYC).", "rev-vdW-DF2 search for a saddle and its ends in our DFT code, with the learned potential PET-MAD choosing the steps (185 atoms): 3,952 s on 16 vCPUs (AMD EPYC).", "r²SCAN+rVV10 single point on a slab in our DFT code, with a search for lower electronic states, 2 runs (148 to 185 atoms): 468 to 561 s each on 16 vCPUs (Intel Xeon).", "optB88-vdW single point on a slab in our DFT code, with a search for lower electronic states, 2 runs (148 to 185 atoms): 105 to 169 s each on 16 vCPUs (AMD EPYC, Intel Xeon).", "RPBE single point on a slab in our DFT code, with a search for lower electronic states, 2 runs (148 to 185 atoms): 83 to 102 s each on 16 vCPUs (AMD EPYC, Intel Xeon).", "rev-vdW-DF2 force constants of an adsorbate by finite differences in our DFT code, 7 runs (185 atoms): 1,626 to 2,812 s each on 16 vCPUs (AMD EPYC, Intel Xeon)."]}